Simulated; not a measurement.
{"formula": "Ho2Zn17", "space_group": "R-3m", "property": "electric field gradients and quadrupole couplings", "method": {"name": "r²SCAN", "program": "our DFT code", "known_error": "In our tests on 74 crystals, 83 quadrupole couplings of various elements lay typically 10% from the measured ones, and within 25% four times in five, though small ones can be far off."}, "notes": ["The gradients are for atoms at rest. Vzz is the tensor's principal value of largest size. A coupling is the size of eQVzz/h, for the isotope's tabulated quadrupole moment Q (Stone, IAEA, INDC(NDS)-0833, 2021). A site's number counts its element's sites in the structure's order.", "In our tests on five metals of lanthanides with 4f in the core, each relaxed in both codes, our DFT code's and VASP's gradients at atoms other than the lanthanide and Pt differed by up to a quarter, and small ones and their asymmetries by more.", "Any hyperfine field from the 4f moments of Ho is left out.", "The remaining notes are on the crystal's structure and ground state.", "Ho is calculated as trivalent, with its 4f electrons held in the core, so their moment and levels are left out. Its PAW file is pslibrary's, regenerated with an added f projector that was set by agreement with VASP."], "caution": "Some of these results are doubtful; see the notes after them.", "values": {"sites": {"Ho": {"Vzz_1e21_V_per_m2": null}, "Zn1": {"Vzz_1e21_V_per_m2": -3.07, "asymmetry": 0.0, "Vzz_axis": "along c (towards a neighbouring Zn)", "isotope": "67Zn", "quadrupole_coupling_size_MHz": 9.06, "highest_NQR_line_MHz": 2.72}, "Zn2": {"Vzz_1e21_V_per_m2": -1.21, "asymmetry": 0.06, "Vzz_axis": "at 39° to its shortest bond (to Zn)", "isotope": "67Zn", "quadrupole_coupling_size_MHz": 3.57, "highest_NQR_line_MHz": 1.07}, "Zn3": {"Vzz_1e21_V_per_m2": -3.28, "asymmetry": 0.73, "Vzz_axis": "at 47° to its shortest bond (to Zn)", "isotope": "67Zn", "quadrupole_coupling_size_MHz": 9.68, "highest_NQR_line_MHz": 2.68}, "Zn4": {"Vzz_1e21_V_per_m2": 1.41, "asymmetry": 0.38, "Vzz_axis": "at 88° to its shortest bond (to Zn)", "isotope": "67Zn", "quadrupole_coupling_size_MHz": 4.15, "highest_NQR_line_MHz": 1.21}}}, "structure": {"cell": {"a": 8.827, "c": 12.944}, "sites": [["Ho", "6c", 0, 0, 0.335], ["Zn", "6c", 0, 0, 0.0994], ["Zn", "9d", 0.5, 0, 0.5], ["Zn", "18f", 0.2967, 0, 0], ["Zn", "18h", 0.1622, 0.8378, 0.4862]], "relaxed_in": "r²SCAN", "starting_structure": "a measured one from the Crystallography Open Database"}, "ground_state": {"method": "r²SCAN", "program": "our DFT code", "energy_above_hull_meV_per_atom": 0, "magnetic_order_without_4f_moments": "none"}, "notes_on_the_results": {"notes": ["In 10²¹ V/m², Vzz comes out as −0.14 (asymmetry 0.00) at Ho. That isn't given as a value, since the 4f electrons are frozen as a round shell, which leaves out their own gradient.", "At Zn2, a coarser mesh of k-points changes the gradient by 10%.", "At Zn4, a coarser mesh of k-points changes the gradient by 7%."]}, "run_times": {"this_property": ["Our DFT code, r²SCAN single point with electric field gradients, 2 runs (19 atoms): 15 s (400 k-points) and 26 s (704 k-points) on 16 vCPUs (AMD EPYC)."]}}